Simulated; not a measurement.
{"formula": "C4H14N2O16Se6Zn2", "space_group": "P-1", "property": "electric field gradients and quadrupole couplings", "method": {"name": "r²SCAN+rVV10", "program": "dft", "known_error": "In our tests on 74 crystals, 83 quadrupole couplings of various elements lay typically 10% from the measured ones, and within 25% four times in five, though small ones can be far off."}, "notes": ["The gradients are for atoms at rest. Vzz is the tensor's principal value of largest size. A coupling is the size of eQVzz/h, for the isotope's tabulated quadrupole moment Q (Stone, IAEA, INDC(NDS)-0833, 2021). A site's number counts its element's sites in the structure's order.", "Our tests had no ²H, and no ¹⁴N in a molecule. Where water or a CH₃, NH₃ or NH₄ group turns, a measured coupling is an average, and can be far smaller.", "The remaining notes are on the crystal's structure and ground state.", "The gap in r²SCAN+rVV10 is typically 20 to 30% too narrow, by our tests."], "caution": "Some of these results are doubtful; see the notes after them.", "structure": {"cell": {"a": 7.435, "b": 8.508, "c": 9.296, "alpha": 115.55, "beta": 93.74, "gamma": 114.66}, "sites": [["N", "2i", 0.1323, 0.1492, 0.1677], ["H", "2i", 0.0341, 0.8533, 0.1064], ["H", "2i", 0.0754, 0.739, 0.8191], ["H", "2i", 0.1751, 0.1972, 0.2938], ["H", "2i", 0.1841, 0.9871, 0.8557], ["H", "2i", 0.2428, 0.262, 0.1521], ["H", "2i", 0.0488, 0.5828, 0.1563], ["H", "2i", 0.2983, 0.994, 0.1177], ["Zn", "2i", 0.2907, 0.3889, 0.6927], ["C", "2i", 0.0785, 0.8817, 0.8884], ["C", "2i", 0.1396, 0.9595, 0.0741], ["Se", "2i", 0.1853, 0.921, 0.5041], ["Se", "2i", 0.3535, 0.6103, 0.0859], ["Se", "2i", 0.3632, 0.6564, 0.5373], ["O", "2i", 0.0209, 0.2797, 0.5153], ["O", "2i", 0.1702, 0.4484, 0.898], ["O", "2i", 0.1888, 0.6147, 0.2154], ["O", "2i", 0.1957, 0.1114, 0.6752], ["O", "2i", 0.3877, 0.6695, 0.7226], ["O", "2i", 0.3902, 0.9043, 0.6092], ["O", "2i", 0.3975, 0.2873, 0.4824], ["O", "2i", 0.4218, 0.4642, 0.1271]], "relaxed_in": "r²SCAN+rVV10", "starting_structure": "a measured one from the Crystallography Open Database"}, "values": {"sites": {"N": {"Vzz_1e21_V_per_m2": -2.32, "asymmetry": 0.84, "Vzz_axis": "at 39° to the line to its nearest atom, an H", "isotope": "14N", "quadrupole_coupling_size_MHz": 1.14, "highest_NQR_line_MHz": 1.1}, "H1": {"Vzz_1e21_V_per_m2": 2.51, "asymmetry": 0.06, "isotope": "2H", "quadrupole_coupling_size_MHz": 0.173, "highest_NQR_line_MHz": 0.132}, "H2": {"Vzz_1e21_V_per_m2": 2.64, "asymmetry": 0.07, "isotope": "2H", "quadrupole_coupling_size_MHz": 0.183, "highest_NQR_line_MHz": 0.14}, "H3": {"Vzz_1e21_V_per_m2": 2.67, "asymmetry": 0.06, "isotope": "2H", "quadrupole_coupling_size_MHz": 0.184, "highest_NQR_line_MHz": 0.141}, "H4": {"Vzz_1e21_V_per_m2": 2.57, "asymmetry": 0.06, "isotope": "2H", "quadrupole_coupling_size_MHz": 0.177, "highest_NQR_line_MHz": 0.135}, "H5": {"Vzz_1e21_V_per_m2": 2.31, "asymmetry": 0.01, "isotope": "2H", "quadrupole_coupling_size_MHz": 0.16, "highest_NQR_line_MHz": 0.12}, "H6": {"Vzz_1e21_V_per_m2": 2.5, "asymmetry": 0.17, "isotope": "2H", "quadrupole_coupling_size_MHz": 0.173, "highest_NQR_line_MHz": 0.137}, "H7": {"Vzz_1e21_V_per_m2": 2.65, "asymmetry": 0.06, "isotope": "2H", "quadrupole_coupling_size_MHz": 0.183, "highest_NQR_line_MHz": 0.14}, "Zn": {"Vzz_1e21_V_per_m2": 1.88, "asymmetry": 0.5, "isotope": "67Zn", "quadrupole_coupling_size_MHz": 5.55, "highest_NQR_line_MHz": 1.59}, "C1": {"Vzz_1e21_V_per_m2": 3.82, "asymmetry": 0.37}, "C2": {"Vzz_1e21_V_per_m2": 3.8, "asymmetry": 0.36}, "Se1": {"Vzz_1e21_V_per_m2": -36.9, "asymmetry": 0.53}, "Se2": {"Vzz_1e21_V_per_m2": -37.4, "asymmetry": 0.38}, "Se3": {"Vzz_1e21_V_per_m2": -37.1, "asymmetry": 0.44}, "O1": {"Vzz_1e21_V_per_m2": 13.5, "asymmetry": 0.37, "isotope": "17O", "quadrupole_coupling_size_MHz": 8.35, "highest_NQR_line_MHz": 2.44}, "O2": {"Vzz_1e21_V_per_m2": 14.1, "asymmetry": 0.37, "isotope": "17O", "quadrupole_coupling_size_MHz": 8.7, "highest_NQR_line_MHz": 2.54}, "O3": {"Vzz_1e21_V_per_m2": -13.1, "asymmetry": 0.99, "isotope": "17O", "quadrupole_coupling_size_MHz": 8.08, "highest_NQR_line_MHz": 2.14}, "O4": {"Vzz_1e21_V_per_m2": 13.0, "asymmetry": 0.15, "isotope": "17O", "quadrupole_coupling_size_MHz": 8.05, "highest_NQR_line_MHz": 2.4}, "O5": {"Vzz_1e21_V_per_m2": 13.8, "asymmetry": 0.43, "isotope": "17O", "quadrupole_coupling_size_MHz": 8.51, "highest_NQR_line_MHz": 2.47}, "O6": {"Vzz_1e21_V_per_m2": 14.0, "asymmetry": 0.98, "isotope": "17O", "quadrupole_coupling_size_MHz": 8.66, "highest_NQR_line_MHz": 2.3}, "O7": {"Vzz_1e21_V_per_m2": 13.9, "asymmetry": 0.04, "isotope": "17O", "quadrupole_coupling_size_MHz": 8.62, "highest_NQR_line_MHz": 2.59}, "O8": {"Vzz_1e21_V_per_m2": 13.8, "asymmetry": 0.21, "isotope": "17O", "quadrupole_coupling_size_MHz": 8.55, "highest_NQR_line_MHz": 2.54}}}, "ground_state": {"method": "r²SCAN+rVV10", "program": "dft", "energy_above_hull_meV_per_atom": 312, "magnetic_order": "none"}, "notes_on_the_results": {"notes": ["By Löwdin's projections, N's p orbital along the axis of Vzz holds 1.42 electrons, and the two across it 1.27 each on average. These counts move charge from anions to cations, so they compare only between sites with like neighbours, and to about 0.03 electron. In our tests an imbalance of under 0.2 electron followed the gradient poorly.", "Where the asymmetry is near 1, Vzz's sign and axis say little."]}, "run_times": {"this_property": ["r²SCAN+rVV10 single point with electric field gradients (44 atoms, 100 k-points): 31 s on 16 vCPUs (AMD EPYC).", "r²SCAN+rVV10 single point (44 atoms, 100 k-points): 42 s on 16 vCPUs (AMD EPYC).", "Together these used 19 vCPU-minutes."]}}